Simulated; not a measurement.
{"formula": "Eu5Si3O12F", "space_group": "P-1", "property": "a calculation that gave no result", "of": {"calculation": "a Mössbauer calculation", "settings": {"element": "Eu"}}, "method": {"name": "a Mössbauer calculation, for the crystal as relaxed in r²SCAN", "program": "dft"}, "notes": ["The remaining notes are on the crystal's structure and ground state.", "r²SCAN can make the volume of a compound of divalent Eu 5% too small. It also binds trivalent Eu too weakly, by about 0.6 eV for each Eu atom beyond its usual error, in our test against measurement.", "r²SCAN can choose the wrong magnetic order in a metal."], "caution": "The crystal's structure or ground state is in some doubt; see the notes after the results.", "structure": {"cell": {"a": 7.055, "b": 9.547, "c": 9.601, "alpha": 119.79, "beta": 90.61, "gamma": 90.41}, "sites": [["Eu", "2i", 0.0005, 0.1528, 0.34], ["Eu", "2i", 0.236, 0.5057, 0.745], ["Eu", "2i", 0.2507, 0.7456, 0.2555], ["Eu", "2i", 0.2612, 0.253, 0.9882], ["Eu", "2i", 0.4997, 0.8359, 0.6906], ["Si", "2i", 0.2326, 0.8987, 0.0287], ["Si", "2i", 0.2582, 0.1321, 0.6049], ["Si", "2i", 0.2603, 0.4759, 0.3653], ["O", "2i", 0.0572, 0.2264, 0.633], ["O", "2i", 0.0584, 0.8447, 0.1032], ["O", "2i", 0.0943, 0.4414, 0.2327], ["O", "2i", 0.2231, 0.8136, 0.8343], ["O", "2i", 0.2284, 0.3742, 0.4593], ["O", "2i", 0.2305, 0.0961, 0.1187], ["O", "2i", 0.2582, 0.0139, 0.6809], ["O", "2i", 0.2704, 0.6689, 0.4897], ["O", "2i", 0.284, 0.0346, 0.4104], ["O", "2i", 0.4193, 0.2718, 0.696], ["O", "2i", 0.4283, 0.8522, 0.0869], ["O", "2i", 0.4512, 0.4002, 0.2591], ["F", "2i", 0.2525, 0.5104, 0.9957]], "relaxed_in": "r²SCAN", "starting_structure": "a measured one from the Crystallography Open Database"}, "ground_state": {"method": "r²SCAN", "program": "dft", "energy_above_hull_meV_per_atom": 0, "magnetic_order": "ferromagnetic", "kind_of_order_is_decided_in_this_method": false}, "notes_on_the_results": {"notes": ["It was stopped before it finished.", "The remaining notes are on the crystal's structure and ground state.", "The crystal's relaxation began in space group P6_3/m with 42 atoms in the primitive cell, and didn't keep that symmetry.", "Its Eu has a moment of about 6 μB, which marks it as trivalent, or nearly so. The real trivalent ion has no moment in its ground state, since its orbital moment, which is left out here, cancels its spin. r²SCAN also puts its one empty majority-spin 4f level at or just above the Fermi level, which closes any real gap or makes it far too narrow.", "The magnetic order is undecided, since the lowest states are too close to rank with confidence.", "The ground state's Fermi level lies less than 0.1 eV above a gap of about 0.4 eV, with 4 electrons between them for every 42 atoms, and less than 0.1 eV below a gap of about 3.2 eV, with 6 holes between them for every 42 atoms. r²SCAN puts europium's filled 4f states too high, which often closes a gap, and then makes its magnetic order unreliable. In that functional the crystal's electrons nearly fill whole bands, so the real one may well be a semiconductor."]}, "run_times": {"this_calculation": ["r²SCAN single point with electric field gradients, with its SCF unconverged, 2 runs (84 atoms, 60 k-points, spin-polarised): 93 min to 2.8 h each on 16 vCPUs (AMD EPYC).", "r²SCAN single point with electric field gradients, with its SCF unconverged (84 atoms, 120 k-points, spin-polarised): 2.1 h on 32 vCPUs (AMD EPYC).", "r²SCAN single point with electric field gradients, out of memory (84 atoms, 60 k-points, spin-polarised): 3 s on 32 vCPUs (AMD EPYC).", "Together these used 136 vCPU-hours."]}}